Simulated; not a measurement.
{"formula": "FrYbS2", "space_group": "R-3m", "property": "band gap", "method": {"name": "HSE06, without phonons or spin–orbit coupling", "program": "dft", "known_error": "We have no test on such magnets, and in our tests on 44 magnetic insulators of 3d metals HSE06 missed the measured gap by 0.7 eV on average."}, "notes": ["Whether the gap is direct is judged in the zone of the magnetic cell, which is twice as large as the crystal's primitive cell and folds its bands.", "HSE06 with spin–orbit coupling isn't set up here for magnets.", "Spin–orbit coupling, which is left out, splits a partly filled f shell, and may change this gap markedly.", "The remaining notes are on the crystal's structure and ground state.", "Nearly all the compounds of Fr from which the hull is built are copies of like elements' compounds, so a missing competing phase is likelier than usual.", "r²SCAN binds trivalent Yb too weakly, by about 0.6 eV for each Yb atom beyond its usual error, and divalent YbCl₂ by 0.4, in our tests against measurement. It also puts Yb's filled 4f levels too high, which narrows the gap of a compound of divalent Yb or closes it.", "r²SCAN+rVV10 can give a metal moments that are too large, or that the real one lacks, and can choose the wrong order."], "caution": "The crystal's structure or ground state is in some doubt; see the notes after the results.", "values": {"band_gap_eV": 2.25, "gap_type": "indirect", "least_direct_gap_eV": 2.38, "band_gap_with_spin_orbit_eV": null, "sizes_of_the_largest_moments_within_atomic_spheres_μB": {"Yb": 0.97}}, "structure": {"cell": {"a": 4.056, "c": 24.206}, "sites": [["Fr", "3a", 0, 0, 0], ["Yb", "3b", 0, 0, 0.5], ["S", "6c", 0, 0, 0.2248]], "relaxed_in": "r²SCAN+rVV10", "starting_structure": "a guess, made by putting other elements into another crystal's structure, with its cell estimated from like compounds, by learned potentials and a fit to DFT's volumes"}, "ground_state": {"method": "r²SCAN+rVV10", "program": "dft", "energy_above_hull_meV_per_atom": 0, "band_gap_eV": 0.0, "band_gap_with_spin_orbit_eV": 0.0, "magnetic_order": "antiferromagnetic"}, "notes_on_the_results": {"notes": ["The structure was relaxed as a metal's, since r²SCAN+rVV10 leaves it no gap.", "The remaining notes are on the crystal's structure and ground state.", "With an open 4f shell on Yb, the crystal may really have a gap: in our tests r²SCAN left none in NaYbS₂, to which HSE06 gave 2.2 eV.", "Spin–orbit coupling takes the ground state's density of states at the Fermi level from 0.37 to 1.09 per eV per atom. So large a change may come from a sharp peak, and is then unreliable."]}, "run_times": {"this_property": ["HSE06 single point with band energies, 7 runs (8 atoms, 80 k-points, spin-polarised): from 18 min (bands at 10 k-points) to 22 min (bands at 5 k-points) on 32 vCPUs (Intel Xeon), summing to 2.3 h."]}}